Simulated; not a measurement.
{"formula": "Sr2Cu2US5", "space_group": "C2/m", "property": "relaxed structure and formation energy", "method": {"name": "r²SCAN", "program": "dft", "known_error": "On compounds of Pa to Cm in our tests, with or without rVV10, it missed over 50 measured formation enthalpies by 0.07 to 0.08 eV per atom and 147 volumes by 2.2% on average."}, "notes": ["A learned potential took the relaxation's first steps, and DFT finished it. No distortion of lower symmetry was looked for, except any that an order of spins or orbitals brings, so the crystal may be unstable against one.", "The values with spin–orbit coupling rest on a further run, with no atom moved and the spins started along c. All the others leave it out. With Pa to Cm we haven't tested the coupling's effect on the formation energy against measurement, and it can differ much between functionals and between programs.", "The hull is built from a list of measured and predicted phases of these elements, in the same method. Most of those were relaxed by a learned potential and then loosely by DFT, which in a few left the potential's cell as it was.", "In our tests the cohesive energies of 22 transition metals missed by 0.4 eV per atom on average, and a compound carries its elements' errors in proportion.", "In our tests the cohesive energies of Th to Cm missed by up to 1 eV per atom.", "A label such as S1 counts that element's sites, in the structure's order.", "Our list of phases has no other structure of this formula, so none was compared.", "A partly filled 5f shell has several states in r²SCAN, and a calculation can end in one that is up to 0.1 eV per atom above the lowest, with another gap and another ranking of the magnetic orders.", "The moments on uranium are the spins alone, without the orbital moment, which opposes the spin and is usually as large or larger. The real moments on uranium, and their order, may be quite different, or they may vanish.", "Uranium has no stable isotope, so this crystal is radioactive.", "Its two gaps alone don't show whether spin–orbit coupling has inverted the bands.", "With spin–orbit coupling a gap in r²SCAN is usually too narrow, unless the bands are inverted, so it needn't be nearer the real one than the gap without.", "r²SCAN can choose the wrong magnetic order, or give one to a crystal that really has none."], "caution": "Some of these results are doubtful; see the notes after them.", "structure": {"cell": {"a": 13.061, "b": 3.981, "c": 9.323, "beta": 116.04}, "sites": [["Sr", "4i", 0.1712, 0, 0.6996], ["Cu", "4i", 0.4408, 0, 0.6991], ["U", "2a", 0, 0, 0], ["S", "2d", 0, 0.5, 0.5], ["S", "4i", 0.1551, 0, 0.3065], ["S", "4i", 0.3842, 0, 0.0729]], "relaxed_in": "r²SCAN", "before_relaxation": {"source": "a calculated one from the Materials Project", "space_group": "C2/m", "cell": {"a": 13.156, "b": 4, "c": 9.369, "beta": 116.44}, "sites": [["Sr", "4i", 0.1717, 0, 0.703], ["Cu", "4i", 0.4399, 0, 0.6989], ["U", "2a", 0, 0, 0], ["S", "2d", 0, 0.5, 0.5], ["S", "4i", 0.1569, 0, 0.3075], ["S", "4i", 0.3838, 0, 0.0687]]}}, "values": {"formation_energy_eV_per_atom": -1.664, "energy_above_hull_meV_per_atom": 0, "cohesive_energy_eV_per_atom": 4.83, "band_gap_eV": 0.72, "gap_is_direct": false, "least_direct_gap_eV": 0.79, "density_g_per_cm3": 5.34, "volume_Å3_per_atom": 21.78, "magnetic_order": "ferromagnetic", "kind_of_order_is_decided_in_this_method": false, "net_moment_μB_per_formula_unit": 2.0, "formation_energy_with_spin_orbit_eV_per_atom": -1.663, "band_gap_with_spin_orbit_eV": 0.39, "dimensions_of_bonding": 3, "is_polar": false, "nearest_neighbours_Å": {"Cu–S": 2.3, "U–S": 2.68, "Sr–S": 2.96}, "neighbours": {"Sr": "8 S at 2.96 to 3.58 Å and 3 Cu (1 at 3.52 and 2 at 3.61 Å) [1 more S at 4.24 Å]", "Cu": "4 S (1 at 2.30 and 3 at 2.34 Å) and 2 U at 3.24 Å [CuS₄ tetrahedron, angles 101 to 117°]", "U": "6 S (2 at 2.68 and 4 at 2.76 Å) and 4 Cu at 3.24 Å [US₆ octahedron]", "S1": "2 Cu at 2.30 Å (180° apart) and 4 Sr at 2.96 Å", "S2": "2 Cu at 2.34 Å (117° apart), 1 U at 2.68 Å and 3 Sr (2 at 3.04 and 1 at 3.58 Å)", "S3": "1 Cu at 2.34 Å, 2 U at 2.76 Å and 3 Sr (2 at 3.21 and 1 at 3.37 Å)"}, "shortest_distances_of_other_pairs_Å": {"Sr–Sr": 3.98, "Cu–Cu": 3.98, "U–U": 3.98}, "lowest_mixture_of_other_formulas": [{"formula": "SrS", "space_group": "Fm-3m", "share_of_atoms": 0.4, "formation_energy_eV_per_atom": -2.464, "structure_is_from": "the Materials Project"}, {"formula": "Cu2U3S7", "space_group": "P6_3", "share_of_atoms": 0.327, "formation_energy_eV_per_atom": -1.486, "structure_is_from": "the Materials Project"}, {"formula": "Cu7US6", "space_group": "R3", "share_of_atoms": 0.255, "formation_energy_eV_per_atom": -0.61, "structure_is_by_analogy": true}, {"formula": "Cu", "share_of_atoms": 0.018}], "energy_above_that_mixture_meV_per_atom": -37}, "notes_on_the_results": {"notes": ["Through its 8 S, Sr shares faces with 2 Sr, edges with 5 Sr, 5 Cu and 3 U, and corners with 2 Sr, 3 Cu and 3 U. Through its 4 S, Cu shares edges with 5 Sr and 2 U, and corners with 3 Sr and 3 Cu (Cu–S–Cu 117 to 180°). Through its 6 S, U shares edges with 6 Sr, 4 Cu and 2 U, and corners with 6 Sr.", "The formation energy is relative to fcc Sr (ferromagnetic in r²SCAN, unlike the real metal; the moments lower that metal by about 8 meV per Sr atom), fcc Cu, α-U and orthorhombic S₈.", "The relaxed crystal is itself among the listed phases, one from the Materials Project, and the Materials Project or the COD lists a sample in its space group.", "The magnetic order is undecided, since the lowest states are too close to rank with confidence.", "The band gap is indirect, from Γ to a point near k = (0.21, 0.44, 0.17). Both edges of the gap belong to the majority spin. The least direct gap within one spin lies at the zone-boundary point k = (1, 0, 0). r²SCAN puts the filled 5f levels of uranium too high and the empty ones too low, so the real gap may be much wider than r²SCAN's. Here k is in the reciprocal axes of the conventional cell."]}, "run_times": {"relaxation_and_ground_state": ["r²SCAN single point, 7 runs (10 atoms): from 17 s (108 k-points, light settings) to 75 s (128 k-points, spin-polarised, light settings) on 4 vCPUs (AMD EPYC), summing to 6.5 min.", "r²SCAN single point, 14 runs (spin-polarised): from 26 s (10 atoms, 160 k-points, light settings) to 3.3 min (40 atoms, 40 k-points, light settings) on 16 vCPUs (AMD EPYC), summing to 18 min.", "r²SCAN relaxation, 2 runs (spin-polarised): 70 s (10 atoms, 108 k-points, 6 steps) and 88 s (20 atoms, 54 k-points, 2 steps) on 16 vCPUs (AMD EPYC).", "r²SCAN single point with band energies, 3 runs (10 atoms, 216 k-points, spin-polarised): from 47 s (bands at 15 k-points) to 59 s (bands at 179 k-points) on 16 vCPUs (AMD EPYC), summing to 2.7 min.", "r²SCAN single point with band energies (10 atoms, 54 k-points, bands at 18 k-points, spin-polarised): 1.7 min on 4 vCPUs (Intel Xeon).", "r²SCAN+SOC single point with band energies, 2 runs (10 atoms, 54 k-points): 3.6 min (bands at 18 k-points) and 6.2 min (with a search for the band edges over many further k-points) on 16 vCPUs (AMD EPYC).", "Together these used 9.5 vCPU-hours."]}}